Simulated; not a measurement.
{"formula": "Ra2SrF6", "space_group": "Immm", "property": "spin–orbit splittings at the band edges", "method": {"name": "r²SCAN with spin–orbit coupling", "program": "dft", "known_error": "In our tests on 11 semiconductors with no atom heavier than tellurium, r²SCAN's split-off energies were typically 5% under the measured ones (in Carrier and Wei, arXiv:cond-mat/0403409), while its gaps are usually too narrow, and its spin splittings have had only one test against measurement (Sakano et al., arXiv:1205.3005)."}, "notes": ["The bands, and so the gap, were made self-consistent with spin–orbit coupling, with no atom moved.", "The crystal has an inversion, which with time reversal keeps every level twofold, so no band's spins are split.", "Coordinates of k are in the reciprocal axes of the conventional cell.", "The remaining notes are on the crystal's structure and ground state.", "Nearly all the compounds of Ra from which the hull is built are copies of like elements' compounds, so a missing competing phase is likelier than usual.", "The gap of a halide in r²SCAN is typically 25 to 35% too narrow, by our tests.", "With spin–orbit coupling a gap in r²SCAN is usually too narrow, so it needn't be nearer the real one than the gap without."], "values": {"r²SCAN_gap_without_the_coupling_eV": 6.67, "r²SCAN_gap_with_the_coupling_eV": 6.55, "valence_top_at": "near k = (0.44, 0, 1)", "conduction_bottom_at": "Γ", "valence_spin_splitting_meV": 0, "valence_spin_splitting_coefficient_α_eV_Å": 0, "conduction_spin_splitting_meV": 0, "conduction_spin_splitting_coefficient_α_eV_Å": 0}, "structure": {"cell": {"a": 4.375, "b": 6.227, "c": 13.073}, "sites": [["Ra", "4i", 0, 0, 0.3361], ["Sr", "2a", 0, 0, 0], ["F", "4h", 0, 0.2732, 0.5], ["F", "8l", 0, 0.2375, 0.1569]], "relaxed_in": "r²SCAN", "starting_structure": "a guess, made by putting other elements into another crystal's structure, with its cell estimated from like compounds, by learned potentials and a fit to DFT's volumes"}, "ground_state": {"method": "r²SCAN", "program": "dft", "energy_above_hull_meV_per_atom": 23, "magnetic_order": "none"}, "notes_on_the_results": {"notes": ["Without the coupling, neither edge is a threefold level that lies clear of the other bands, so no split-off energy is given."]}, "run_times": {"this_property": ["r²SCAN+SOC single point with band energies (9 atoms, 48 k-points, with a search for the band edges over many further k-points): 1.9 min on 16 vCPUs (Intel Xeon)."]}}